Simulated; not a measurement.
{"formula": "Mg3NiIr2In3", "space_group": "P-62m", "property": "orbital make-up of the electronic states", "method": {"name": "r²SCAN, with Löwdin's projections of the states", "program": "our DFT code", "known_error": "In our tests on 61 crystals, our DFT code and VASP agreed within 0.05 eV on a centre and 1 point on a share nine times in ten, but another choice of orbitals often changes a share by 10 to 60% of itself, and typically moves a centre by 0.1 eV, or by 0.3 for an early metal's d and 0.7 for a metal's p."}, "notes": ["Our DFT code projects the states on free atoms' orbitals, made orthogonal by Löwdin's method, and our own script averages over energy, so counts and shares are approximate.", "A shell's centre is the mean energy of the middle 80% of its filled states, over all its element's atoms, and its marks are the means around their 10% and 90% points. Its count includes its share of the bonds, so a formally empty shell has one too.", "Energies are from the Fermi level, and states are counted down to −12 eV, or −17 for In 5s and In 5p. A shell may have gaps between its marks, so its centre is a mean and needn't be a level. Weight in a distant band can pull a mark far out, and the centre too.", "Densities of states are of both spins, and are converged to about 5%, except beside narrow peaks and in dips. Those at the Fermi level are averaged over about 0.1 eV, so beside a steep edge they take in its tail.", "The rest of the states lies in shells that aren't named, such as most elements' outer s, or in no orbital, as between the atoms. Most metals' empty p shells aren't projected on, so their neighbours' counts and shares take in part of that weight.", "These states are calculated without spin–orbit coupling, which would split In 5p and Ir 5d."], "values": {"filled_shells": {"Ni 3d": {"electrons_per_atom": 9.0, "centre_eV": -1.69, "lower_mark_eV": -2.8, "upper_mark_eV": -0.9}, "Ir 5d": {"electrons_per_atom": 8.5, "centre_eV": -2.15, "lower_mark_eV": -3.7, "upper_mark_eV": -0.9}, "In 5s": {"electrons_per_atom": 1.3, "centre_eV": -6.0, "lower_mark_eV": -8.7, "upper_mark_eV": -1.8}, "In 5p": {"electrons_per_atom": 2.6, "centre_eV": -3.48, "lower_mark_eV": -6.9, "upper_mark_eV": -0.6}}, "states_at_the_fermi_level_per_eV_per_atom": 0.4, "mean_states_per_eV_per_atom_in_ranges_from_the_fermi_level": {"−1.5 to 0 eV": 0.75, "−0.3 to 0 eV": 0.42, "0 to 0.3 eV": 0.36, "0 to 1.5 eV": 0.34}, "shares_at_the_fermi_level_percent": {"In 5p": 35, "Ir 5d": 24, "Ni 3d": 13, "In 5s": 7, "the rest": 21}, "states_at_the_fermi_level_per_eV_per_atom_of_its_element": {"Ni 3d": 0.48, "Ir 5d": 0.43, "In 5s": 0.08, "In 5p": 0.42}}, "structure": {"cell": {"a": 7.582, "c": 3.135}, "sites": [["Mg", "3f", 0.3912, 0, 0], ["Ni", "1a", 0, 0, 0], ["Ir", "2d", "1/3", "2/3", 0.5], ["In", "3g", 0.7234, 0, 0.5]], "relaxed_in": "r²SCAN", "starting_structure": "a calculated one from the Alexandria database"}, "ground_state": {"method": "r²SCAN", "program": "our DFT code", "energy_above_hull_meV_per_atom": 73, "magnetic_order": "none"}, "notes_on_the_results": {"notes": ["Within 1.5 eV of the Fermi level the density of states, per eV and atom and averaged over about 0.1 eV, is highest (1.43) at the lower end of that range. Within 1.5 eV of the Fermi level it is lowest (0.24) at the upper end of that range."]}, "run_times": {"this_property": ["Our DFT code, r²SCAN single point with density of states (9 atoms, 396 k-points, 2,100-point k-mesh for the density of states): 24 s on 16 vCPUs (AMD EPYC)."]}}